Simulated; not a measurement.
{"formula": "BaLaCuTe3", "space_group": "Pnma", "property": "refractive index and optical absorption", "method": {"name": "r²SCAN+rVV10 by independent particles, moved to HSE06's gap, without excitons, local fields, phonons or spin–orbit coupling", "program": "dft", "known_error": "In our tests on 54 crystals with direct gaps over 1.2 eV, it missed the refractive index measured below the gap by 3% on average, while Abbe numbers were about a quarter too high, and absorption near the edge was often only half the measured."}, "notes": ["If p, d or f levels of Te form a band edge, spin–orbit coupling mixes them, which can brighten a weak or forbidden transition, though not one that parity forbids, and can shrink the spread between polarisations. r²SCAN+rVV10 misplaces the f levels of La, so the transitions from or to them are unreliable.", "The onsets share the error of HSE06's gap. In our tests on 80 compounds of Cu or Ag, HSE06 missed the measured gap by 0.35 eV on average, and was usually too narrow.", "The remaining notes are on the crystal's structure and ground state.", "r²SCAN+rVV10 puts Cu's and Ag's filled d levels too high, so such a compound's gap is typically 0.6 to 1.1 eV too narrow, and can close.", "With spin–orbit coupling a gap in r²SCAN+rVV10 is usually too narrow, so it needn't be nearer the real one than the gap without."], "caution": "Some of these results are doubtful; see the notes after them.", "structure": {"cell": {"a": 11.927, "b": 4.52, "c": 14.762}, "sites": [["Ba", "4c", 0.2247, 0.25, 0.0031], ["La", "4c", 0.4854, 0.25, 0.7601], ["Cu", "4c", 0.2602, 0.25, 0.2835], ["Te", "4c", 0.0912, 0.25, 0.3987], ["Te", "4c", 0.2402, 0.25, 0.6806], ["Te", "4c", 0.4447, 0.25, 0.3844]], "relaxed_in": "r²SCAN+rVV10", "starting_structure": "a measured one from the Crystallography Open Database"}, "values": {"refractive_index_at_long_wavelengths": 2.78, "electronic_permittivity": 7.75, "refractive_index_at_589_nm": 3.19, "refractive_index_at_589_nm_by_polarisation": {"along a": 3.26, "along b": 3.23, "along c": 3.1}, "birefringence_at_long_wavelengths": 0.091, "birefringence_at_589_nm": 0.161, "abbe_number": null, "onset_of_direct_absorption_at_1_per_μm_eV": 1.91, "onset_above_band_gap_eV": 0.54, "onset_of_direct_absorption_at_10_per_μm_eV": 2.9, "direct_absorption_at_589_nm_per_μm": 2.6, "efficiency_of_an_ideal_solar_cell_0.5_μm_thick_by_direct_absorption_percent": 16.4}, "ground_state": {"method": "r²SCAN+rVV10", "program": "dft", "energy_above_hull_meV_per_atom": 0, "magnetic_order": "none"}, "notes_on_the_results": {"notes": ["Every transition is moved up by 0.37 eV, which makes the least direct gap 1.37 eV, as in HSE06. That is also its band gap.", "The transition across r²SCAN+rVV10's least direct gap, at Γ, is forbidden or nearly so: its Kane energy 2|p|²/m is under 0.01 eV. The first transition at that point whose mean Kane energy is 1 eV or more lies 1.45 eV higher.", "Direct absorption that is under 1 per μm, but can still matter in a thick piece, begins at the least direct gap of 1.37 eV.", "Some polarisation reaches 1 per μm at 1.87 eV, and at 2.19 eV all of them do, a spread of 0.32 eV. By axis, it is first reached at 2.19 eV along a, 2.01 eV along b and 1.87 eV along c.", "Up to 8 eV, the mean ε₂, smoothed, has peaks of 13 at 3.3 eV and 9.8 at 5.3 eV.", "Light of 589 nm lies above the direct gap, so the index there is the real part of a complex one, which we haven't tested and which can change fast with the wavelength. The mean index rises by 0.2794 from 656 to 486 nm, for an Abbe number of 7.9, which doesn't count, since the crystal absorbs at or near those wavelengths.", "Sunlight (AM1.5G) offers 34.1 mA/cm² above the band gap of 1.37 eV, of which a film 500 nm thick on a mirror, with no reflection at its front, absorbs 16.9. With only the radiative loss of a perfect absorber with that gap, a film's efficiency would be 16.4%.", "Spin–orbit coupling, which is left out, narrows the least direct gap by 0.25 eV, and may move the onsets by as much. The absorption at 589 nm could then be much stronger.", "The remaining notes are on the crystal's structure and ground state.", "The ground state's band edges weren't searched for again with spin–orbit coupling, so its gap with that may be too wide."]}, "run_times": {"this_property": ["HSE06 single point with band energies (24 atoms, 6 k-points, bands at 3 k-points): 38 s on 32 vCPUs (AMD EPYC).", "HSE06 single point (24 atoms, 6 k-points): 2.9 min on 32 vCPUs (AMD EPYC).", "r²SCAN+rVV10 single point with independent-particle optics, 2 runs (24 atoms, 48 k-points): 57 s (1 k-point for the optics, 108 empty bands) and 22 min (205 empty bands) on 16 vCPUs (AMD EPYC).", "Together these used 7.9 vCPU-hours."]}}